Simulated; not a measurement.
{"formula": "SrHfO3", "space_group": "Cmcm", "property": "point defect", "of": {"defect": "Hf vacancy"}, "method": {"name": "r²SCAN supercell at one k-point, searched from several starting structures in PBEsol, corrected for its size, and set against HSE06's band edges", "program": "VASP 6.6.1, with our DFT code for the band edges and the permittivity, and pydefect 0.10.1 for the correction"}, "notes": ["Charges from +4 to −4 were calculated, in a supercell of 80 atoms whose images lie 11.5 Å apart. There, at one mean-value k-point, away from Γ, VASP relaxed 79 defect structures with PBEsol, and then, with r²SCAN, the best at each charge that the defect held. A relaxation stops, often at its first step in the second functional, once it is predicted to gain under 4 meV more in the first or 8 meV in the second, and that gain is counted. One that runs out of steps may have up to 50 meV left. The size correction (after Kumagai and Oba) uses a static permittivity of 35 to 39 by axis.", "The band edges are HSE06's, by our DFT code, 5.6 eV apart. Aligned by the mean electrostatic potential, HSE06's valence-band top lies 0.71 eV below r²SCAN's, and its conduction-band bottom 0.36 eV above r²SCAN's, whose gap is 4.54 eV with the supercell's settings. These values leave out spin–orbit coupling, which narrows the ground state's gap by 0.04 eV. Unless it is said below, a deep level stays put while those edges move, so its depth changes by that edge's shift.", "Only the nearest neighbours are listed, so longer bonds may be left out.", "The remaining notes are on the crystal's structure and ground state.", "The gap in r²SCAN is typically 20 to 30% too narrow, by our tests."], "caution": "Some of these results are doubtful; see the notes after them.", "structure": {"cell": {"a": 8.13, "b": 8.225, "c": 8.183}, "sites": [["Sr", "4c", 0, 0.0065, 0.25], ["Sr", "4c", 0, 0.51, 0.25], ["Hf", "8d", 0.25, 0.25, 0], ["O", "8e", 0.2143, 0, 0], ["O", "8f", 0, 0.2832, 0.0434], ["O", "8g", 0.2053, 0.746, 0.25]], "relaxed_in": "r²SCAN", "starting_structure": "a calculated one from the Materials Project"}, "values": {"stable_charges": null, "transition_levels": null, "formation_energy_with_fermi_level_at_valence_band_top_eV": null, "formation_energy_with_fermi_level_in_mid_gap_eV": null}, "ground_state": {"method": "r²SCAN", "program": "our DFT code", "energy_above_hull_meV_per_atom": 0, "magnetic_order": "none"}, "notes_on_the_results": {"notes": ["The defect's levels aren't settled, since the perfect crystal itself gains by the distortion that the defect sets off.", "What follows is what came out all the same, and none of it is settled. Started from the distortion around one of the defect's states, the perfect supercell falls by 0.31 eV in PBEsol, and each state's energy may hold a gain of that kind. As the Fermi level rises through the gap, the defect's charge goes from +3 to 0, then −3, then −4. (+3/0) lies 1.33 eV above the valence-band top and 4.28 eV below the conduction-band bottom. It takes more than one electron at once (negative U), and there the charge +2 lies 0.41 eV higher and +1 lies 0.15 eV higher. (0/−3) lies 1.42 eV above the valence-band top and 4.19 eV below the conduction-band bottom. It takes more than one electron at once (negative U), and there the charge −1 lies 0.29 eV higher and −2 lies 0.58 eV higher. (−3/−4) lies 1.64 eV above the valence-band top and 3.97 eV below the conduction-band bottom: its hole traps itself on a single O (one with 1 Hf and 4 Sr neighbours). That comes from the closed shell's own orbital, counted from the band edge, which avoids the self-interaction that spreads such a carrier. This level moves with that edge, so HSE06's shift is no part of its depth.", "At a charge of −4, its 6 nearest O (at first 2.08 Å away) move about 0.2 Å outwards. At a charge of 0, one O atom nearby moves 1.8 Å, and then has 2 O at 1.47 Å. At a charge of +3, with one unpaired electron and 87% of the atoms' spin on two O, one O atom nearby moves 1.9 Å, into the empty site, and then has 2 O at 1.47 Å, while one other O atom moves 1.8 Å, and 5 atoms have between them formed 3 O–O bonds of 1.36 to 1.47 Å. At a charge of −3 the defect has the trapped hole. 71% of its orbital is on one O, with 11% on another O nearby. The first O's bond to Hf, of 1.95 Å, lengthens by 0.16 Å, and its 4 bonds to Sr, of 2.41 to 3.14 Å, lengthen by between 0.01 and 0.38 Å. The O moves 0.21 Å relative to those neighbours.", "At a charge of +2 it can rearrange, but the best such structure that was found misses being stable by 0.41 eV where it comes nearest: one O atom nearby moves 2.0 Å, into the empty site, and then has 2 O at 1.45 Å, while one other O atom moves 1.3 Å, and 4 atoms have between them formed 3 O–O bonds of 1.45 Å.", "Formation energy, not settled: 1.55 eV with the Fermi level in mid-gap (2.89 eV at the valence-band top and −9.67 eV at the conduction-band bottom), under the conditions of growth that favour the defect most, with a chemical potential, counted from the element at 0 K, of −10.08 eV for Hf, in equilibrium with O₂ gas at 1000 K and 1 bar and solid SrO from the Materials Project. Under the conditions that favour it least, it costs 10.08 eV more. Where the energy is below zero, the defect would form until it had moved the Fermi level.", "At a charge of +3 the defect can capture an electron from the conduction-band bottom, which frees 3.87 eV. Its luminescence isn't settled, since its levels aren't, so these numbers are only for information. The atoms then rearrange, by 16.4 amu^½ Å in mass-weighted distance, and give 1.48 eV to phonons, so the emission peaks at 2.40 eV. Of that relaxation, 0.30 eV is the correction for the cell's size, mostly for the ions' polarisation beyond it. The motion and its forces are only those within the cell. An atom moves by 1.5 Å or more, so that distance is too long if a like site lies nearer. By the forces that set off that motion, the phonons' mean energy is 72 meV, and so the Huang–Rhys factor is 21. That makes the band 0.77 eV wide at half its height in the cold, and 0.82 eV at 300 K. The two states' parabolas cross 0.97 eV up, which is the classical barrier to capture without light. Any error in HSE06's gap passes into these energies. This capture is at the level (+3/+2), 1.74 eV above the valence-band top and 3.87 eV below the conduction-band bottom. That isn't among the levels above, since the state at a charge of +2 misses being stable by 0.41 eV where it comes nearest. In that state, one O atom nearby moves 2.0 Å, into the empty site, and then has 2 O at 1.45 Å, while one other O atom moves 1.3 Å, and 4 atoms have between them formed 3 O–O bonds of 1.45 Å.", "At a charge of 0 and −4 at least one starting structure didn't settle, or rearranged the whole cell, and is left out. At a charge of −2 or above, the vacancy's holes can bond the anions around it in many ways. So further starting structures brought those anions together, or moved one towards the empty site. The most promising new structures, if any, were also relaxed in r²SCAN, and count where it finds them clearly lower. A still lower one isn't ruled out.", "These further numbers aren't settled. A state at a charge of +4 isn't counted, since this method can't put a further, loosely held hole on the same footing as the trapped first one. If it is counted, then by r²SCAN's own states, at +4, +3, +2, +1, 0, −1, −2, −3 and −4, without the trapped one, (+4/+3) lies 0.16 eV above the valence-band top.", "Another form of this crystal is 5 meV per atom lower, so this one may be unstable to a distortion that this supercell can't hold."], "on_the_method": {"known_error": "This sort of defect wasn't checked systematically, but donors' levels deeper than 0.1 eV were 0.4 eV from measured ones on average, and anion vacancies' 0.6 eV; formation energies were 0.5 eV off for Schottky and Frenkel pairs, nearly all in halides, and a like calculation of neutral oxygen vacancies was 0.8 eV off."}}, "run_times": {"this_property": ["Our DFT code, HSE06 single point with band energies (20 atoms, 32 k-points, bands at 1 k-point): 67 s on 16 vCPUs (Intel Xeon).", "Our DFT code, r²SCAN single point with band energies (20 atoms, 64 k-points, bands at 4 k-points): 10 s on 4 vCPUs (AMD EPYC).", "Our DFT code, r²SCAN DFPT Γ-point phonons, permittivity and Born charges with their ground state (20 atoms, 32 k-points, further k-points of its own for the field's response): 63 s on 16 vCPUs (AMD EPYC).", "pydefect, finite-size charge corrections, 82 runs: 1 to 4 s each on 4 vCPUs, summing to 3.1 min.", "Its runs, timed or not, include those on the perfect crystal, and any on an element, but not those behind its hull of competing phases."]}}